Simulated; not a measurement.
{"step": "Rh(C2H4)2(Cp)* → Rh(C2H4)2* + (Cp)*", "covered_by": "O*, 8 in the cell, or 5.1 a nm²", "abbreviations": {"Cp": "cyclopentadienyl, C5H5"}, "face": "Rh(111)", "about": "Part of a network of reactions for the thermal atomic layer deposition of Rh on itself. The slab was cut from the crystal at rev-vdW-DF2's lattice (a = 3.811 Å), and is 6.6 Å thick, with its lowest 50% of atoms held. In rev-vdW-DF2's tests of this slab with Cl, CO and an adatom, a finer k-mesh than the energies' moved an energy of adsorption by up to 0.01 eV (0.6%), a wider cell (where the site was the same) by 0.04 eV (2.1%), and more held layers by 0.06 eV (3.0%), where the percentages are of those energies' mean size. The clean slab has no moment in rev-vdW-DF2, but r²SCAN+rVV10 has a magnetic state that is 3 meV an atom lower, which isn't used.", "method": "Plane-wave PAW DFT in our DFT code. rev-vdW-DF2 made the structures and vibrations, from starts that learned potentials proposed, and r²SCAN+rVV10, optB88-vdW and RPBE are single points on those structures. optB88-vdW is close kin to rev-vdW-DF2, so their agreement shows little. RPBE has no dispersion, so it binds large fragments too weakly, to the slab and to each other. A star marks what is adsorbed. Energies are electronic, with no zero-point energy unless they say so. PET-MAD ran with D3 dispersion. The slab is Rh100, with its lowest 50 atoms held, in a cell of 1.57 nm² by 27.5 Å, with a dipole correction. Its k-mesh is 2×2 shifted for structures and 3×3 for energies, which are extrapolated from a Gaussian smearing of 0.2 eV. Each energy had a search for lower electronic states. rev-vdW-DF2's also tested for a magnet, and the other methods have spin only where it found one. In a bond or a structure the slab's atoms are marked (s) and the layer's (l), and z is from the slab's highest atom under the layer alone. Atoms count as bonded within 1.22 times the sum of their covalent radii plus 0.1 Å, and hollows of different stacking aren't told apart. Wavenumbers are with the slab held still, so by the reduced mass the stretch of a bond to one of its atoms is too low, by up to about half where that atom is much the lighter. The layer is held still too, so the stretch of a heavy atom's bond to one of its light atoms can be several times too low. The layer's copies are spectators, and whatever the equation names is added to them. Every structure has that same count, which stay whole on the slab but are arranged anew, and its energy is taken against the layer alone, as its own search arranged it, which needn't be the lowest way. What is added can squeeze the spectators into the rest of a small cell, which can cost more than on a wide face at this coverage. Only a metal atom that is added, bare or in a complex, may bond to spectators, and not if one of its ligands is their like. Any other bond to one counts as another species, and so as another step. Whether such a layer would form, or last at a process's temperature, isn't tested here. Each reactant and product is at its lowest found, in a cell of its own with the whole layer. But Rh(C2H4)2(Cp)* was sought by landing the free molecule, so a lower form may lie behind a barrier. A path may pass through such a form, and the values still count from the given one.", "the_layer_alone_in_rev-vdW-DF2": {"copies_by_their_bonds": {"O to 3 Rh": 8}}, "search": "The learned potential PET-MAD began 32 scans, tried tops in 80 further arrangements of the spectators, and refined the lowest. DFT tried 4 of its lowest paths, and a lower one may exist. Moves between sites, of the spectators too, are taken to be faster than the step.", "known_errors": ["Against 15 barriers of small molecules on Ru, Rh, Ir and NiAl, derived from measurements (three are those of functionals that match molecular beams, one of them RPBE), the mean absolute error was 0.41 eV (46% of the mean size) in rev-vdW-DF2, 0.50 (55%) in r²SCAN+rVV10, 0.35 (39%) in optB88-vdW and 0.16 (18%) in RPBE. On average rev-vdW-DF2 put the 7 from the gas 0.56 eV (77%) too low, the 5 splittings on the surface 0.29 eV (31%) too low and the 3 recombinations 0.28 eV (22%) too high. In rev-vdW-DF2, 29 differences between them of over 0.2 eV (0.87 on average) were 58% off, and 86% had the right sign. So rev-vdW-DF2 missed our pass mark (0.2 eV and 25%, with differences under 50% off and 85% right in sign). RPBE met it. Trends between faces are barely tested. No measured case had a halogen, a precursor or a large ligand, or was on Mo or a silicide.", "In all 26 whole reactions that were checked against tabulated enthalpies (of metal halides, carbonyls and RuO₄), all four methods put the way from the gaseous precursor to the film too far uphill, by a mean 1.6 to 1.9 eV a molecule (47% to 57% of the mean size). Their spread doesn't show this error, and how it's shared among the steps is unknown.", "That check is of clean faces. Among spectators only two values were checked, water's binding among O on Ru and CO's barrier to burning among O on Rh (with 0.44 of a layer, against the measured 0.5), and the mean absolute error was 0.18 eV (20% of the mean size) in rev-vdW-DF2, 0.33 (37%) in r²SCAN+rVV10, 0.18 (21%) in optB88-vdW and 0.27 (30%) in RPBE. These are too few for a pass.", "A lower arrangement may exist. A fragment that is no step's reactant has seldom had such a start.", "Of 161 random states and tops on covered faces, a search twice as long from another seed found one lower by over 0.1 eV for 29 (18%), by 1.12 eV at most, and only a higher one for 25. It found one for 1 of the 2 that had none.", "In 14 random cases with no spin in the narrower cells, VASP's r²SCAN+rVV10 gave the saddles' heights over their two ends within 0.008 eV of this program's on average (1.0% of their mean size), and 0.04 eV at worst."], "outcome": "On the lowest proposed path DFT couldn't converge this step's saddle, so the barrier is only an estimate, which may be too high or too low. The top is no stationary point: DFT relaxed it with its reacting coordinates held where PET-MAD's path was highest, and with springs on any other bond within the adsorbate that was about to part. Its distances from the slab were held too, as a first relaxation slid away from that point or was otherwise unsound. ", "in_rev-vdW-DF2": {"apart": {"Rh(C2H4)2(Cp)*": "C to 1 Rh"}, "at_the_top": {"bonds_to_the_slab_Å": {"C14–Rh(s)": [2.21], "C16–Rh(s)": [2.19], "C18–Rh(s)": [2.21], "C20–Rh(s)": [2.19], "C22–Rh(s)": [2.13]}, "own_bonds_Å": {"Rh1–C2": 2.09, "Rh1–C5": 2.11, "C2–C5": 1.41, "Rh1–C8": 2.08, "Rh1–C11": 2.08, "C8–C11": 1.42, "C14–C16": 1.44, "C16–C18": 1.47, "C18–C20": 1.44, "C14–C22": 1.48, "C20–C22": 1.48}, "bader_charge_e": 0.35, "bader_charges_e": {"Rh1": 0.41, "C2": -0.07, "C5": -0.06, "C8": -0.08, "C11": -0.06, "C14": -0.15, "C16": -0.09, "C18": -0.09, "C20": -0.08, "C22": -0.09}, "work_function_eV": {"the_layer_alone": 6.08, "with_it": 4.37}, "moment_of_the_cell_μB": 0.31, "wavenumbers_cm-1": "30i 26 41 50 61 94 118 128 137 158 165 203 304 354 366 409 419 434 451 570 598 620 687 744 758 782 785 794 794 824 838 878 882 901 915 934 935 964 966 981 990 1007 1032 1170 1172 1190 1201 1205 1245 1287 1316 1352 1411 1416 1473 1481 2814 2985 2990 2996 3002 3019 3071 3074 3086 3093 3094 3095 3103", "to_the_nearest_spectators_Å": ["H6–O(l) 2.47", "H7–O(l) 2.70", "H19–O(l) 3.08"]}}, "notes": ["The clean face's top is no saddle."], "doubts": ["The barrier to getting through the layer from the gas has no estimate here, and may be what limits this step.", "Some of these results are doubtful; see the notes after them."], "notes_on_the_results": {"doubts": ["The top has a moment, but r²SCAN+rVV10 would make the whole slab a magnet. So that method ran without spin, and its energy includes rev-vdW-DF2's change with spin, of -0.01 eV."]}, "run_times": ["a search for a fragment's layers with the learned potential PET-MAD (133 atoms): 1,316 s on 16 vCPUs (AMD EPYC).", "anneals by molecular dynamics, and relaxations with a learned potential, and not DFT (108 atoms): 112 s on one shared H100.", "relaxations with a learned potential, and not DFT (108 atoms): 1 s on one shared H100.", "rev-vdW-DF2 relaxation of a slab in our DFT code, 4 runs (108 atoms): 73 to 109 s each on 16 vCPUs (AMD EPYC).", "rev-vdW-DF2 single point on a slab in our DFT code, with a search for lower electronic states, 4 runs (108 to 131 atoms): 65 to 798 s each on 16 vCPUs (AMD EPYC).", "a search for a fragment's poses with the learned potential PET-MAD (123 atoms): 1,338 s on 16 vCPUs (AMD EPYC).", "a search for a step's saddles with the learned potential PET-MAD, 2 runs (123 to 131 atoms): 3,665 to 3,791 s each on 16 vCPUs (AMD EPYC, Intel Xeon).", "a search for a fragment's poses among spectators with the learned potential PET-MAD (131 atoms): 349 s on 16 vCPUs (AMD EPYC).", "rev-vdW-DF2 search for a saddle and its ends in our DFT code, with the learned potential PET-MAD choosing the steps, 2 runs (131 atoms): 8,794 to 41,103 s each on 16 vCPUs (Intel Xeon).", "r²SCAN+rVV10 single point on a slab in our DFT code, with a search for lower electronic states, 2 runs (108 to 131 atoms): 341 to 519 s each on 16 vCPUs (AMD EPYC).", "optB88-vdW single point on a slab in our DFT code, with a search for lower electronic states (108 atoms): 108 s on 16 vCPUs (AMD EPYC).", "RPBE single point on a slab in our DFT code, with a search for lower electronic states (108 atoms): 83 s on 16 vCPUs (AMD EPYC).", "rev-vdW-DF2 relaxation of a held top in our DFT code, with the learned potential PET-MAD choosing the steps (131 atoms): 577 s on 16 vCPUs (AMD EPYC).", "rev-vdW-DF2 single point on a slab in our DFT code, with a search for lower electronic states (131 atoms): 557 s on 32 vCPUs (AMD EPYC).", "optB88-vdW single point on a slab in our DFT code, with a search for lower electronic states (131 atoms): 539 s on 32 vCPUs (AMD EPYC).", "RPBE single point on a slab in our DFT code, with a search for lower electronic states (131 atoms): 538 s on 32 vCPUs (Intel Xeon).", "rev-vdW-DF2 force constants of an adsorbate by finite differences in our DFT code, 4 runs (131 atoms): 2,923 to 3,889 s each on 16 vCPUs (AMD EPYC, Intel Xeon)."]}